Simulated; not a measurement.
{"formula": "PdPt4Zn2", "space_group": "R-3m", "property": "electric field gradients and quadrupole couplings", "method": {"name": "r²SCAN", "program": "our DFT code", "known_error": "These runs use's own PAW data, which differ from the ground state's."}, "notes": ["The gradients are for atoms at rest. Vzz is the tensor's principal value of largest size. A coupling is the size of eQVzz/h, for the isotope's tabulated quadrupole moment Q (Stone, IAEA, INDC(NDS)-0833, 2021). A site's number counts its element's sites in the structure's order.", "Spin–orbit coupling is left out, which can move the gradients at and beside Pt. In our tests it moved some heavy elements' by next to nothing, and Bi's in Bi₂Se₃ by over half."], "caution": "Some of these results are doubtful; see the notes after them.", "values": {"sites": {"Pd": {"Vzz_1e21_V_per_m2": -2.57, "asymmetry": 0.0, "isotope": "105Pd", "quadrupole_coupling_size_MHz": 41.1, "highest_NQR_line_MHz": 12.3}, "Pt1": {"Vzz_1e21_V_per_m2": 4.28, "asymmetry": 0.0, "Vzz_axis": "along c"}, "Pt2": {"Vzz_1e21_V_per_m2": 4.5, "asymmetry": 0.0, "Vzz_axis": "along c"}, "Zn": {"Vzz_1e21_V_per_m2": -7.34, "asymmetry": 0.0, "isotope": "67Zn", "quadrupole_coupling_size_MHz": 21.7, "highest_NQR_line_MHz": 6.5}}}, "structure": {"cell": {"a": 2.783, "c": 46.043}, "sites": [["Pd", "3a", 0, 0, 0], ["Pt", "6c", 0, 0, 0.1933], ["Pt", "6c", 0, 0, 0.384], ["Zn", "6c", 0, 0, 0.0954]], "relaxed_in": "r²SCAN", "starting_structure": "a calculated one from the Alexandria database"}, "ground_state": {"method": "r²SCAN", "program": "our DFT code", "energy_above_hull_meV_per_atom": 62, "magnetic_order": "none"}, "notes_on_the_results": {"notes": ["By Löwdin's projections in our DFT code, Pt1's d orbitals hold 9.13 electrons, and dxy + dx²−y² − (dxz + dyz)/2 − dz² is −0.18, with z along the axis of Vzz; Pt2's d orbitals hold 9.10 electrons, and dxy + dx²−y² − (dxz + dyz)/2 − dz² is −0.16, with z along the axis of Vzz. These counts move charge from anions to cations, so they compare only between sites with like neighbours, and to about 0.03 electron. A positive imbalance makes Vzz more positive, but uneven p orbitals, which aren't counted, often outweigh it.", "The gradient at Pd, Pt1 and Pt2 is what is left of large parts that cancel. In our repeats of gradients over 0.3 × 10²¹ V/m² that passed our other checks, our DFT code's and VASP's sizes differed by over a quarter at 3 of 36 sites of Pd.", "At Pd and Zn, a coarser mesh of k-points may change the gradient by up to a quarter, or by 0.04 × 10²¹ V/m² where it is small.", "We haven't compared a gradient at Pt1 and Pt2 with measurement, so the known error doesn't cover it."]}, "run_times": {"this_property": ["Our DFT code, r²SCAN single point with electric field gradients (7 atoms, 4,096 k-points): 55 s on 4 vCPUs (Intel Xeon).", "Our DFT code, r²SCAN single point with electric field gradients on a coarser k-mesh as a check (7 atoms, 2,312 k-points): 57 s on 4 vCPUs (Intel Xeon).", "Our DFT code, r²SCAN single point (7 atoms, 1,058 k-points): 47 s on 4 vCPUs (Intel Xeon).", "Together these used 11 vCPU-minutes."]}}